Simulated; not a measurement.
{"material": "amorphous Si₅₁H₂₉B₁₃O₇ at 1.870 g/cm³", "family": "covalent amorphous films", "design": {"base": "Si", "second": "O", "second_percent": 7, "third": "H", "third_percent": 29, "fourth": "B", "fourth_percent": 13, "packing": 85}, "nominal_atomic_percent": {"B": 13.0, "H": 29.0, "O": 7.0, "Si": 51.0}, "method": "One cell of this glass, which learned potentials quenched from the melt and DFT then relaxed. One cell's values scatter about the glass's. Springs hindered gas molecules from forming while it was hot, and O from bonding to C or H. The density is an input. So fast a quench leaves far more dangling bonds than a real film has, and the composition may really crystallise or unmix. VASP then calculated the cells in r²SCAN+rVV10 at one k-point, without spin. A cell counts as relaxed if no force is over 0.15 eV/Å. A learned potential proposes how the ions follow a strain or a field, and directions in which it slides are pinned. That can leave one cell's modulus a fifth too high. The moduli are Voigt's averages, an upper bound. Neighbours are counted within 0.4 Å of the sum of their covalent radii but not across four-membered rings, and their means are over the atoms other than hydrogen. The mean bond length averages each kind of bond's median, and leaves out bonds to hydrogen. The formation energy is from the elements' crystals and molecules, whose runs had their own cutoff and k-meshes, with no correction. The electrons' responses are plain r²SCAN's. The spectrum is of independent electrons on a finer mesh, with the empty bands raised by HSE06's shift. The index is at 633 nm, from ε∞ in a finite field, with that spectrum's dispersion. A defect's absorption can pull a cell's index below √ε∞.", "check_against_measurements": {"summary": "Against measurements on deposited films, at their measured densities, this method's mean error, and its root-mean-square error in a change, were: Young's modulus 15% high and 31% (9 cases, and 4 with no value); index 31% high and 76% (10 cases, and 7 with no value); dielectric constant κ 4% low and 23% (13 cases, and 1 with no value). Over amorphous materials of all sorts, they were 1% high and 2% for 50 bond lengths, and 1% high and 13% for 53 coordination numbers. The index did no better than predicting no change. No formation energy or thermal conductivity was compared.", "properties": {"Young's modulus": {"bar": "missed, with an error in a change of 31%, against a bar of 22% and 143% for predicting no change", "least_change_taken_as_resolved": "37%"}, "dielectric constant κ": {"bar": "missed, with an error in a change of 23%, against a bar of 15% and 40% for predicting no change", "least_change_taken_as_resolved": "27%"}, "mean bond length": {"bar": "missed, with an error in a change of 2.7% among films, against a bar of 2% and 22% for predicting no change", "least_change_taken_as_resolved": "4%"}, "mean coordination number": {"bar": "missed, with an error in a change of 13% (15% among films), against a bar of 10% and 69% for predicting no change", "least_change_taken_as_resolved": "17%"}}, "failed": {"refractive index": "an error in a change of 76%, against a bar of 3.5% and 18% for predicting no change"}}, "caution": "Some of these results are doubtful; see the notes after them.", "atoms_in_the_cell": {"B": 16, "H": 36, "O": 9, "Si": 63}, "density_g_per_cm3": 1.87, "youngs_modulus_gpa": 63.726, "mean_coordination": 3.886, "mean_bond_length_angstrom": 2.182, "formation_energy_ev_per_atom": -0.119, "pressure_gpa": -0.048, "bulk_modulus_gpa": 40.015, "shear_modulus_gpa": 25.809, "electronic_dielectric_constant": 7.987, "hse06_gap_between_levels_at_gamma_ev": 1.754, "failures": [], "structure_from_the_learned_potential": {"cubic_cell_side_angstrom": 12.353, "positions_angstrom": {"B": [[5.012, 12.054, 3.724], [4.536, 10.352, 2.248], [4.113, 5.002, 5.538], [1.559, 7.488, 11.548], [4.129, 12.34, 0.839], [3.074, 0.404, 5.262], [2.82, 8.446, 12.133], [5.568, 1.485, 2.357], [4.725, 6.914, 4.133], [9.714, 6.945, 8.458], [6.445, 3.758, 2.821], [2.38, 8.561, 10.348], [8.293, 11.691, 12.306], [9.011, 10.224, 11.688], [1.508, 7.436, 0.876], [6.222, 9.131, 0.017]], "H": [[1.114, 9.92, 3.595], [2.849, 4.457, 2.053], [3.46, 0.387, 12.285], [11.631, 9.462, 2.543], [3.131, 2.093, 2.088], [2.197, 1.012, 4.698], [4.053, 9.251, 4.905], [4.271, 9.195, 2.335], [7.61, 11.597, 1.067], [3.739, 1.061, 6.034], [3.715, 6.886, 3.495], [2.086, 6.939, 7.542], [6.174, 4.916, 2.671], [9.515, 0.668, 2.059], [0.896, 10.889, 1.163], [1.15, 4.886, 3.829], [5.67, 1.624, 7.539], [5.288, 4.657, 0.337], [3.415, 4.46, 4.728], [2.872, 7.818, 9.536], [1.58, 8.269, 1.726], [0.795, 2.111, 3.458], [7.91, 7.625, 2.994], [9.681, 6.54, 4.572], [2.401, 8.034, 6.046], [1.47, 6.299, 1.267], [1.915, 2.558, 5.878], [2.615, 9.522, 0.242], [2.456, 2.887, 10.126], [9.097, 0.159, 0.244], [4.833, 6.867, 1.284], [4.173, 2.271, 8.602], [1.363, 9.066, 9.924], [5.674, 10.823, 5.407], [5.634, 7.638, 3.861], [8.368, 5.509, 1.677]], "O": [[5.156, 0.773, 1.259], [5.488, 10.939, 3.03], [3.826, 11.124, 1.353], [4.877, 6.088, 5.203], [7.416, 3.326, 3.626], [3.847, 11.953, 4.328], [5.69, 0.919, 3.582], [5.746, 2.821, 2.131], [4.189, 4.514, 6.789]], "Si": [[12.049, 11.467, 0.492], [4.472, 3.679, 11.926], [3.233, 9.256, 6.148], [11.356, 8.031, 8.018], [12.053, 2.206, 2.45], [10.333, 0.396, 6.435], [12.055, 1.165, 7.785], [11.654, 2.069, 9.964], [10.074, 5.166, 7.549], [8.753, 5.752, 5.715], [8.199, 0.309, 9.175], [4.737, 7.829, 0.147], [10.881, 11.62, 4.429], [0.817, 6.501, 8.16], [6.639, 3.695, 9.055], [4.678, 9.409, 7.969], [11.431, 10.106, 9.118], [12.203, 4.997, 4.546], [2.006, 11.221, 6.301], [0.784, 11.51, 8.271], [9.036, 6.79, 10.321], [9.358, 2.194, 10.088], [7.352, 5.252, 10.639], [10.636, 5.803, 11.817], [3.67, 5.046, 10.183], [9.427, 9.807, 4.779], [6.175, 10.858, 6.793], [9.463, 4.63, 1.17], [0.633, 0.774, 11.459], [8.592, 1.934, 6.281], [5.421, 6.55, 10.693], [10.907, 0.217, 2.289], [10.975, 9.872, 11.479], [1.273, 2.727, 7.197], [0.734, 2.776, 0.392], [5.636, 10.387, 11.011], [6.833, 0.728, 7.298], [10.578, 3.838, 3.196], [11.257, 7.048, 4.217], [8.752, 3.326, 8.143], [8.68, 3.614, 4.624], [6.221, 2.309, 11.067], [8.206, 3.391, 11.828], [7.86, 8.789, 11.067], [6.865, 12.324, 11.007], [12.242, 4.2, 11.032], [2.752, 2.029, 8.943], [2.841, 3.244, 1.195], [8.036, 7.441, 7.411], [5.819, 7.301, 8.441], [8.181, 9.717, 6.736], [12.325, 4.687, 6.922], [8.803, 8.791, 2.744], [0.459, 10.373, 4.858], [3.588, 10.186, 9.965], [7.794, 9.858, 0.939], [11.364, 8.739, 5.745], [2.254, 12.244, 9.888], [4.903, 5.068, 8.197], [10.995, 8.17, 2.162], [9.573, 11.117, 8.042], [1.459, 5.848, 10.341], [11.841, 7.761, 12.337]]}}, "structure_relaxed_by_dft": {"cubic_cell_side_angstrom": 12.353, "positions_angstrom": {"B": [[5.037, 11.718, 3.719], [4.448, 10.012, 2.2], [3.868, 5.271, 5.945], [1.348, 7.716, 11.215], [3.35, 12.17, 1.66], [3.214, 0.424, 5.178], [2.773, 8.505, 11.819], [5.379, 1.187, 2.372], [4.643, 7.086, 4.462], [9.922, 6.88, 8.259], [6.397, 3.405, 2.839], [2.268, 8.725, 10.145], [7.918, 11.417, 12.347], [8.868, 10.169, 11.588], [1.486, 7.895, 0.598], [6.159, 8.695, 11.642]], "H": [[1.336, 10.034, 3.645], [2.69, 5.014, 1.6], [2.262, 0.306, 1.682], [11.603, 9.525, 2.537], [3.211, 2.863, 2.485], [2.388, 1.064, 4.563], [4.039, 9.068, 5.441], [4.481, 8.858, 1.915], [6.957, 11.01, 0.792], [3.989, 1.099, 5.823], [3.634, 7.095, 3.81], [2.203, 6.74, 7.316], [5.884, 4.48, 2.977], [9.505, 0.756, 2.008], [0.789, 10.901, 1.012], [1.246, 4.858, 3.687], [5.69, 1.535, 7.427], [5.633, 4.629, 0.492], [3.027, 4.849, 5.212], [2.602, 8.168, 9.148], [1.43, 8.828, 1.349], [0.843, 2.055, 3.445], [8.005, 7.473, 3.046], [9.835, 6.54, 4.491], [2.412, 8.4, 6.993], [1.546, 6.805, 1.106], [2.14, 2.486, 5.954], [2.883, 9.749, 12.277], [2.867, 3.161, 10.103], [8.507, 12.169, 0.706], [4.729, 6.759, 0.982], [4.228, 1.997, 8.519], [0.96, 8.717, 10.295], [5.707, 10.714, 5.361], [5.603, 7.743, 4.179], [8.366, 5.455, 1.627]], "O": [[4.446, 0.625, 1.524], [5.374, 10.535, 3.042], [3.464, 10.805, 1.657], [4.759, 6.236, 5.529], [7.579, 3.1, 3.394], [3.847, 11.771, 4.309], [5.81, 0.508, 3.476], [5.775, 2.455, 2.078], [3.989, 4.772, 7.204]], "Si": [[11.913, 11.517, 0.43], [4.66, 3.818, 12.052], [3.357, 9.49, 6.715], [11.524, 8.028, 7.884], [12.123, 2.212, 2.419], [10.403, 0.433, 6.395], [12.098, 1.218, 7.788], [11.628, 2.187, 9.921], [10.174, 5.087, 7.383], [8.86, 5.681, 5.537], [8.209, 0.246, 9.129], [4.472, 7.488, 12.066], [11.012, 11.681, 4.384], [0.932, 6.424, 8.002], [6.616, 3.674, 9.049], [5.211, 9.495, 8.162], [11.481, 10.098, 9.041], [12.311, 4.962, 4.428], [2.116, 11.42, 6.402], [0.822, 11.6, 8.364], [9.322, 6.613, 10.115], [9.345, 2.175, 10.004], [7.655, 5.072, 10.591], [10.733, 5.803, 11.826], [3.891, 5.518, 10.563], [9.56, 9.842, 4.603], [6.405, 10.847, 6.656], [9.506, 4.61, 1.146], [0.45, 0.931, 11.529], [8.631, 1.942, 6.232], [6.319, 6.941, 10.549], [10.891, 0.276, 2.251], [10.867, 9.934, 11.382], [1.392, 2.691, 7.214], [0.849, 2.872, 0.43], [5.413, 10.234, 10.431], [6.905, 0.711, 7.207], [10.656, 3.829, 3.147], [11.424, 7.051, 4.133], [8.745, 3.361, 8.078], [8.736, 3.529, 4.478], [6.213, 2.281, 11.063], [8.294, 3.24, 11.866], [8.148, 8.593, 10.769], [6.724, 12.182, 10.86], [12.346, 4.247, 11.04], [2.843, 2.112, 9.038], [2.91, 3.584, 1.225], [8.299, 7.417, 7.175], [6.162, 7.298, 8.213], [8.379, 9.706, 6.555], [0.071, 4.602, 6.808], [8.72, 8.716, 2.636], [0.621, 10.465, 4.884], [3.119, 10.406, 10.71], [7.566, 9.431, 0.652], [11.516, 8.764, 5.629], [2.076, 0.112, 10.117], [4.995, 5.257, 8.444], [10.965, 8.233, 2.139], [9.644, 11.114, 7.963], [1.506, 5.91, 10.263], [11.748, 7.869, 12.323]]}}, "notes_on_the_results": {"known_limit": "A later test found that the cells of amorphous Si₅₁H₂₉B₁₃O₇ at 1.870 g/cm³ (a packing of 85) have partly unmixed. On average, Si is 80% of the atoms in a cell's richer half and 28% in the other, where a random mix would give about 58% and 44%. The means over the cells may therefore depend on their size, and needn't be a uniform film's. "}, "run_times": ["melt and quenches on learned NEPs in LAMMPS, and an anneal on PET-MAD-S 1.6, 6 runs (123 to 128 atoms): 5,357 to 6,788 s each on 4 vCPUs (AMD EPYC).", "r²SCAN+rVV10 relaxation in VASP, 6 runs (123 to 128 atoms): 951 to 1,667 s each on 16 vCPUs (AMD EPYC, Intel Xeon).", "r²SCAN response to a field in VASP, 4 runs (123 to 125 atoms): 1,006 to 3,491 s each on 16 vCPUs (AMD EPYC, Intel Xeon).", "r²SCAN+rVV10 force constants in VASP, 4 runs (123 to 125 atoms): 722 to 1,091 s each on 16 vCPUs (AMD EPYC, Intel Xeon).", "r²SCAN+rVV10 elastic constants in VASP, 6 runs (123 to 128 atoms): 1,241 to 2,057 s each on 16 vCPUs (AMD EPYC, Intel Xeon).", "HSE06 levels in VASP, 4 runs (123 to 125 atoms): 127 to 192 s each on 16 vCPUs (AMD EPYC).", "r²SCAN optical spectrum in VASP, 4 runs (123 to 125 atoms): 484 to 984 s each on 16 vCPUs (AMD EPYC, Intel Xeon)."]}